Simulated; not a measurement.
{"material": "amorphous Ga₀.₉B₀.₁O₁.₅ on GaN", "family": "amorphous insulators on GaN and silicon carbide", "design": {"channel": "GaN", "host": "Ga", "guest": "B", "share": 0.1, "nitrogen": 0}, "what": "one cell of amorphous Ga₀.₉B₀.₁O₁.₅", "formula": "Ga45B5O75", "method": "Quenched from the melt with the learned potential PET-MAD, which also gave the vibrations, and relaxed with its cell in r²SCAN (our DFT code). The gap with vibrations is from one snapshot, so its difference from the gap at rest is noisy. A gap is at Γ. It passes over one filled level for every 20 anions, and up to as many empty ones that are spread over fewer than ten atoms. The optical permittivity is from r²SCAN in VASP.", "check_against_measurements": {"summary": "Barriers for holes were compared with 18 photoemission values from three groups, mostly of simple oxides on GaN. A change of insulator within one group's values was 0.63 eV off, against 1.03 eV for predicting no change, but among the metal oxides alone it was hardly better than predicting no change. Barriers for electrons failed the same check (1.6 eV off, no better than no change), and oxynitrides, the interface's own dipole and the other properties are unchecked.", "properties": {"barrier for holes": {"bar": "missed, with an error in a change of 0.63 eV, where 0.5 was allowed and predicting no change gives 1.03", "least_change_taken_as_resolved": "0.65 eV"}}, "failed": {"barrier for electrons": "an error in a change of 1.63 eV, against a bar of 0.50 and 1.60 for predicting no change"}}, "known_limit": "Against 12 measured cases on GaN and SiC, ten of this method's conduction edges were within about 0.8 eV, as often high as low. MgO's was about 3 eV too low, and that of an oxide of Al and Ti 1.5 eV too high. So a change in the barrier for electrons between insulators was no better than predicting none.", "caveats": ["By our own rule, a cell is partly crystallised if its cations' strongest Bragg peak is over half a perfect crystal's. Glassy ones have 0.15 to 0.4 of it, and some lie between.", "The hybrid's gaps of these glasses can miss those of real films by about 2 eV either way. Silica's is 9.9 eV against a measured 8.9 (Afanas'ev and Stesmans, 2000), and MgO's barriers on GaN are 2.3 eV for holes and 0.1 for electrons, against a measured 1.2 and 2.8 (Supardan and colleagues, 2019)."], "quench_ps": 15.0, "partly_crystallised": false, "density_g_cm3": 4.603, "optical_permittivity_zz": 3.173, "gap_ev": {"r2scan": 2.773, "hse06": 3.926, "dielectric_dependent_pbe0": 5.333, "dielectric_dependent_pbe0_with_vibrations": 5.144}, "cations": {"B": {"anions_around": 3.4, "median_bond_angstrom": 1.411}, "Ga": {"anions_around": 4.444, "median_bond_angstrom": 1.878}}, "largest_force_left_ev_angstrom": 0.058, "structure_from_learned_potential": {"lattice_angstrom": [[11.665, 0.0, 0.0], [0.0, 11.665, 0.0], [0.0, 0.0, 11.665]], "sites_fractional": [["Ga", 0.2463, 0.0656, 0.6171], ["O", 0.6459, 0.2117, 0.6252], ["O", 0.0153, 0.8996, 0.1546], ["O", 0.2, 0.6787, 0.1055], ["Ga", 0.9475, 0.2813, 0.041], ["B", 0.6602, 0.3382, 0.6575], ["O", 0.7218, 0.7975, 0.6323], ["Ga", 0.6466, 0.9041, 0.5293], ["Ga", 0.0374, 0.1472, 0.4437], ["Ga", 0.3208, 0.7502, 0.1723], ["Ga", 0.3386, 0.3216, 0.1141], ["O", 0.1667, 0.9209, 0.4402], ["O", 0.5883, 0.2126, 0.3352], ["O", 0.3559, 0.8775, 0.8296], ["O", 0.7171, 0.342, 0.778], ["Ga", 0.618, 0.7287, 0.7386], ["Ga", 0.3301, 0.9133, 0.4161], ["O", 0.7183, 0.437, 0.3055], ["Ga", 0.873, 0.0701, 0.8489], ["Ga", 0.9449, 0.8469, 0.9016], ["O", 0.5837, 0.8341, 0.8643], ["Ga", 0.6691, 0.1825, 0.4654], ["O", 0.409, 0.3076, 0.502], ["O", 0.3135, 0.2516, 0.2805], ["O", 0.0468, 0.1735, 0.0898], ["O", 0.62, 0.8003, 0.4121], ["O", 0.7239, 0.0262, 0.4566], ["Ga", 0.3793, 0.6699, 0.5666], ["O", 0.1317, 0.5299, 0.9673], ["O", 0.9541, 0.7249, 0.0026], ["Ga", 0.1056, 0.6862, 0.9782], ["O", 0.4776, 0.7546, 0.6653], ["O", 0.9652, 0.2592, 0.5524], ["Ga", 0.8595, 0.7271, 0.5897], ["O", 0.5067, 0.1805, 0.8571], ["O", 0.6944, 0.3072, 0.0943], ["O", 0.858, 0.6749, 0.218], ["O", 0.6683, 0.5957, 0.7889], ["O", 0.1761, 0.0517, 0.2113], ["Ga", 0.1562, 0.2084, 0.2064], ["Ga", 0.1277, 0.4197, 0.8565], ["O", 0.4358, 0.6596, 0.2193], ["O", 0.271, 0.8725, 0.2543], ["Ga", 0.1211, 0.7745, 0.4885], ["Ga", 0.1824, 0.512, 0.1239], ["Ga", 0.3078, 0.9808, 0.1334], ["Ga", 0.9641, 0.6239, 0.3266], ["B", 0.5886, 0.3686, 0.0764], ["B", 0.6528, 0.5109, 0.2514], ["Ga", 0.8716, 0.3391, 0.7892], ["O", 0.7852, 0.1315, 0.2123], ["O", 0.3468, 0.1099, 0.7257], ["O", 0.3494, 0.528, 0.65], ["O", 0.6407, 0.6237, 0.287], ["O", 0.5589, 0.4207, 0.9681], ["O", 0.9939, 0.0014, 0.9288], ["Ga", 0.6088, 0.4606, 0.828], ["O", 0.9335, 0.639, 0.6945], ["O", 0.9016, 0.3445, 0.178], ["Ga", 0.8192, 0.0187, 0.3202], ["Ga", 0.0937, 0.9169, 0.2952], ["O", 0.1438, 0.9926, 0.7257], ["O", 0.9793, 0.3614, 0.9031], ["O", 0.485, 0.573, 0.4826], ["O", 0.5609, 0.983, 0.6468], ["Ga", 0.4565, 0.4384, 0.5675], ["Ga", 0.5944, 0.1138, 0.7412], ["O", 0.4251, 0.081, 0.1554], ["Ga", 0.0059, 0.3925, 0.289], ["Ga", 0.2061, 0.9232, 0.8563], ["O", 0.0925, 0.5129, 0.7241], ["O", 0.2101, 0.6723, 0.5645], ["O", 0.9379, 0.4721, 0.4076], ["O", 0.0777, 0.2594, 0.3344], ["Ga", 0.4697, 0.5661, 0.0867], ["O", 0.1895, 0.1593, 0.5038], ["Ga", 0.6764, 0.9384, 0.9343], ["O", 0.7116, 0.3951, 0.5668], ["Ga", 0.4813, 0.151, 0.0194], ["Ga", 0.0094, 0.9373, 0.667], ["O", 0.3851, 0.764, 0.4323], ["Ga", 0.4431, 0.7931, 0.9352], ["Ga", 0.2661, 0.2957, 0.4436], ["O", 0.3193, 0.9288, 0.5835], ["O", 0.5489, 0.3912, 0.6906], ["Ga", 0.2002, 0.5117, 0.601], ["O", 0.8477, 0.6816, 0.4417], ["Ga", 0.8821, 0.8077, 0.132], ["B", 0.9478, 0.1741, 0.6292], ["O", 0.3305, 0.211, 0.9907], ["Ga", 0.4277, 0.9069, 0.6906], ["O", 0.3949, 0.8531, 0.0709], ["Ga", 0.447, 0.1511, 0.3015], ["O", 0.9734, 0.0689, 0.5862], ["O", 0.8049, 0.2502, 0.4075], ["O", 0.6145, 0.0521, 0.0304], ["O", 0.892, 0.9144, 0.7671], ["Ga", 0.5088, 0.6823, 0.3654], ["O", 0.2124, 0.9857, 0.0006], ["O", 0.9109, 0.1879, 0.74], ["Ga", 0.7496, 0.739, 0.3295], ["O", 0.3408, 0.4788, 0.1113], ["O", 0.4983, 0.2888, 0.1121], ["O", 0.11, 0.7965, 0.8648], ["O", 0.0648, 0.7472, 0.3447], ["Ga", 0.8523, 0.379, 0.503], ["O", 0.587, 0.4781, 0.1549], ["O", 0.0708, 0.5261, 0.2381], ["O", 0.9122, 0.4372, 0.672], ["B", 0.9757, 0.5333, 0.6952], ["O", 0.1749, 0.3465, 0.1251], ["O", 0.4557, 0.6425, 0.9545], ["Ga", 0.7285, 0.1521, 0.0681], ["O", 0.7166, 0.0457, 0.8217], ["O", 0.7906, 0.8788, 0.254], ["O", 0.8059, 0.8814, 0.9993], ["O", 0.2354, 0.3316, 0.7948], ["Ga", 0.0697, 0.0216, 0.0664], ["O", 0.9757, 0.0305, 0.3535], ["Ga", 0.7553, 0.2918, 0.2565], ["Ga", 0.3419, 0.2241, 0.8311], ["O", 0.4217, 0.0354, 0.4], ["O", 0.1796, 0.4202, 0.4803], ["O", 0.9916, 0.82, 0.5699], ["O", 0.8412, 0.1852, 0.9632]]}, "structure_after_r2scan": {"lattice_angstrom": [[11.952, 0.078, 0.059], [0.078, 11.659, 0.092], [0.059, 0.092, 11.371]], "sites_fractional": [["Ga", 0.2473, 0.0634, 0.6138], ["O", 0.6454, 0.2136, 0.6269], ["O", 0.0163, 0.9004, 0.1534], ["O", 0.2051, 0.6784, 0.1008], ["Ga", 0.9455, 0.2773, 0.0369], ["B", 0.6594, 0.3398, 0.6591], ["O", 0.7228, 0.7995, 0.637], ["Ga", 0.6491, 0.9043, 0.5297], ["Ga", 0.0413, 0.1487, 0.4409], ["Ga", 0.3211, 0.7477, 0.1727], ["Ga", 0.3411, 0.3218, 0.1186], ["O", 0.1633, 0.919, 0.4437], ["O", 0.5825, 0.2049, 0.3384], ["O", 0.3566, 0.8749, 0.8284], ["O", 0.7153, 0.3435, 0.7822], ["Ga", 0.6182, 0.7293, 0.7418], ["Ga", 0.3243, 0.9092, 0.4156], ["O", 0.7275, 0.4412, 0.3036], ["Ga", 0.868, 0.0696, 0.8461], ["Ga", 0.9464, 0.8485, 0.8995], ["O", 0.5836, 0.8364, 0.8685], ["Ga", 0.6697, 0.1816, 0.4648], ["O", 0.4053, 0.3064, 0.5068], ["O", 0.3141, 0.2495, 0.2795], ["O", 0.052, 0.1759, 0.0792], ["O", 0.6202, 0.8009, 0.4122], ["O", 0.7283, 0.0259, 0.4598], ["Ga", 0.3803, 0.6684, 0.57], ["O", 0.1329, 0.5308, 0.9623], ["O", 0.9591, 0.7263, 0.003], ["Ga", 0.1069, 0.6871, 0.9752], ["O", 0.4809, 0.7532, 0.6662], ["O", 0.9654, 0.2638, 0.5472], ["Ga", 0.8612, 0.7325, 0.5968], ["O", 0.5024, 0.1747, 0.8567], ["O", 0.692, 0.3079, 0.0975], ["O", 0.8577, 0.6748, 0.2183], ["O", 0.6709, 0.5965, 0.7935], ["O", 0.1753, 0.0523, 0.2098], ["Ga", 0.1568, 0.2091, 0.199], ["Ga", 0.1241, 0.4164, 0.8554], ["O", 0.4374, 0.659, 0.2188], ["O", 0.2662, 0.8693, 0.2549], ["Ga", 0.1192, 0.7718, 0.4913], ["Ga", 0.1862, 0.5125, 0.1207], ["Ga", 0.305, 0.981, 0.132], ["Ga", 0.9633, 0.6252, 0.3278], ["B", 0.5861, 0.367, 0.085], ["B", 0.6537, 0.5112, 0.2548], ["Ga", 0.8669, 0.3415, 0.7888], ["O", 0.7911, 0.1337, 0.2117], ["O", 0.3427, 0.1059, 0.7264], ["O", 0.3469, 0.5253, 0.6528], ["O", 0.6424, 0.6252, 0.2861], ["O", 0.5569, 0.4267, 0.976], ["O", 0.988, 0.0028, 0.9278], ["Ga", 0.6088, 0.4628, 0.8309], ["O", 0.9359, 0.6404, 0.7012], ["O", 0.9054, 0.3461, 0.1748], ["Ga", 0.8249, 0.0198, 0.3226], ["Ga", 0.0921, 0.9167, 0.2957], ["O", 0.1428, 0.9954, 0.7231], ["O", 0.9771, 0.3624, 0.8994], ["O", 0.4857, 0.5715, 0.484], ["O", 0.5592, 0.9839, 0.6448], ["Ga", 0.4543, 0.4362, 0.5693], ["Ga", 0.594, 0.1119, 0.7418], ["O", 0.4241, 0.0736, 0.158], ["Ga", 0.0097, 0.396, 0.2847], ["Ga", 0.2095, 0.9203, 0.8506], ["O", 0.0879, 0.5057, 0.7165], ["O", 0.2125, 0.6711, 0.5641], ["O", 0.9387, 0.473, 0.4055], ["O", 0.0773, 0.2603, 0.3279], ["Ga", 0.4702, 0.5614, 0.0859], ["O", 0.1893, 0.1606, 0.5012], ["Ga", 0.6768, 0.9366, 0.9394], ["O", 0.7113, 0.3972, 0.5666], ["Ga", 0.482, 0.1487, 0.0226], ["Ga", 0.0128, 0.9402, 0.6653], ["O", 0.3883, 0.7637, 0.4326], ["Ga", 0.4443, 0.7932, 0.9358], ["Ga", 0.2682, 0.2952, 0.4423], ["O", 0.3158, 0.9225, 0.5864], ["O", 0.5501, 0.3936, 0.6927], ["Ga", 0.2023, 0.511, 0.5984], ["O", 0.8475, 0.6825, 0.4474], ["Ga", 0.8852, 0.8096, 0.1333], ["B", 0.9461, 0.1781, 0.6256], ["O", 0.333, 0.2107, 0.9955], ["Ga", 0.4295, 0.9066, 0.687], ["O", 0.3929, 0.8538, 0.0718], ["Ga", 0.4461, 0.1467, 0.305], ["O", 0.9759, 0.0732, 0.5842], ["O", 0.8016, 0.2512, 0.4084], ["O", 0.6165, 0.0524, 0.0359], ["O", 0.8923, 0.9165, 0.7625], ["Ga", 0.5112, 0.6837, 0.3652], ["O", 0.2111, 0.9855, 0.9962], ["O", 0.9026, 0.1907, 0.7364], ["Ga", 0.7499, 0.7377, 0.332], ["O", 0.3421, 0.4787, 0.1133], ["O", 0.4986, 0.285, 0.1153], ["O", 0.1107, 0.7994, 0.8594], ["O", 0.0624, 0.7463, 0.3455], ["Ga", 0.8492, 0.382, 0.5011], ["O", 0.5796, 0.4719, 0.1689], ["O", 0.0705, 0.5295, 0.232], ["O", 0.9061, 0.442, 0.6693], ["B", 0.9737, 0.5329, 0.6936], ["O", 0.1792, 0.3481, 0.1203], ["O", 0.4581, 0.642, 0.9509], ["Ga", 0.7258, 0.1531, 0.0689], ["O", 0.7154, 0.0446, 0.822], ["O", 0.7966, 0.8798, 0.2589], ["O", 0.8063, 0.8789, 0.9994], ["O", 0.2319, 0.3279, 0.7956], ["Ga", 0.0707, 0.0223, 0.0616], ["O", 0.9778, 0.0326, 0.3521], ["Ga", 0.7676, 0.2972, 0.2524], ["Ga", 0.3372, 0.2196, 0.8322], ["O", 0.4082, 0.0351, 0.4065], ["O", 0.1847, 0.4226, 0.4732], ["O", 0.9916, 0.8207, 0.5714], ["O", 0.8384, 0.1865, 0.962]]}, "run_times": ["r²SCAN and HSE06 on the channel's crystal in our DFT code (4 atoms): 11 s on 16 vCPUs (Intel Xeon).", "melt, quench and vibrations of the glass with PET-MAD, 6 runs (125 atoms): 2,130 to 3,550 s each on 4 vCPUs (AMD EPYC).", "r²SCAN relaxation of the glass in our DFT code, 6 runs (125 atoms): 171 to 814 s each on 16 vCPUs (AMD EPYC, Intel Xeon).", "levels of the glass in our DFT code, once with HSE06 and twice with dielectric-dependent PBE0, 6 runs (125 atoms): 427 to 790 s each on 16 vCPUs (AMD EPYC, Intel Xeon).", "melt and quench of the insulator on the channel with PET-MAD, 10 runs (307 atoms): 1,586 to 2,294 s each on 16 vCPUs (AMD EPYC).", "r²SCAN relaxation of the stack in our DFT code, 10 runs (397 atoms): 339 to 1,345 s each on 16 vCPUs (Intel Xeon)."]}